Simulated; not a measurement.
{"material": "Pnma LaScO₃(100) on P4/mmm TiAl(001), which rearranged", "what": "A dielectric film's permittivity, and the inverse capacitance of its ideal interface, calculated in r²SCAN+rVV10", "check_against_measurements": "The interface capacitance from this method failed its check against measurements, so it is only an ideal, abrupt interface's and shouldn't be taken for a real device's. On six measured capacitors it did worse than guessing, being about 60 m²/F too low for two of amorphous Al₂O₃, for which sapphire stood in, and from 7 too low to 9 too high for the others. The permittivities were far better than guessing, but also missed the bars that were set beforehand: the static one through a few crystals with soft modes, and the electronic one narrowly.", "cell": {"method": "Both lattices are from r²SCAN+rVV10 in VASP, and the electrode is strained to fit the film. This is the pair's smallest fit, whose faces needn't be those that would grow. The learned potential PET-MAD, with D3's dispersion, relaxed 32 placings and chose the endings and how the two lie. r²SCAN+rVV10 in our DFT code then relaxed the stack to 0.01 eV/Å, within any symmetry that it nearly had, and with the electrode's last 3 Å held where that potential left it. The DFT runs have no spin. It wasn't searched for unstable modes, and nothing tests whether the two would react.", "film": {"bulk_lattice_lengths_A": [5.786, 8.083, 5.672], "atoms": 90, "thickness_between_outer_atoms_A": 25.3, "plane_at_the_interface_before_relaxing": "2 O"}, "electrode": {"bulk_lattice_lengths_A": [2.806, 2.806, 4.061], "atoms": 36, "thickness_between_outer_atoms_A": 10.7, "plane_at_the_interface_before_relaxing": "6 Ti", "strain_in_the_plane": "+1.1% and −4.0%"}, "shortest_distance_across": "2.00 Å, from the electrode's Ti to the film's O"}, "warnings": ["Some of these results are doubtful; see the notes after them."], "with_frozen_ions": {"method": "r²SCAN+rVV10, with electrons and then holes drawn in by a charged sheet over the film. The ions are frozen.", "program": "our DFT code", "no_value": "The gate changed the filling of the film's own levels by more than our limit, which is 2% of the added carriers, with both electrons and holes. That says nothing of a real stack's leakage, since this functional's gaps are too narrow and the levels may belong to the film's cut faces."}, "bulk_crystal": {"method": "The dielectric response of the film's bulk crystal in r²SCAN+rVV10, along the film's normal, at 0 K and in a fixed cell", "program": "our DFT code", "known_error": "Against measurements, the electronic value was 5% too high on average (41 crystals). The static one was a median of 5% off (43), but up to 60% too high where a mode is soft, and over three times too high in rutile.", "pressure_at_this_lattice_GPa": -0.8, "static_permittivity": 28.2, "electronic_permittivity": 4.65}, "structure": {"about": "As relaxed above. The first 90 atoms are the film's.", "cell_in_the_plane_A": [[5.672, 0.0], [0.0, 8.083]], "symbols": "O O La O Sc Sc O La O O O O La O Sc Sc O La O O O O La O Sc Sc O La O O O O La O Sc Sc O La O O O O La O Sc Sc O La O O O O La O Sc Sc O La O O O O La O Sc Sc O La O O O O La O Sc Sc O La O O O O La O Sc Sc O La O O Al Ti Al Ti Al Ti Al Ti Al Ti Al Ti Al Ti Al Ti Al Ti Al Ti Al Ti Al Ti Al Ti Al Ti Al Ti Al Ti Al Ti Al Ti", "positions_A": "3.88 3.93 43.00; 3.88 0.12 43.00; 3.10 6.06 42.27; 0.65 2.02 42.37; 5.66 0.10 42.07; 5.66 3.95 42.07; 5.45 6.06 42.00; 2.96 2.02 41.96; 1.78 4.42 40.97; 1.78 7.71 40.97; 4.71 3.65 40.35; 4.71 0.40 40.35; 0.25 6.06 39.53; 2.44 2.02 39.42; 2.97 0.01 39.27; 2.97 4.03 39.27; 3.52 6.06 39.19; 5.78 2.02 38.95; 1.32 4.47 38.06; 1.32 7.66 38.06; 4.14 3.64 37.53; 4.14 0.40 37.53; 2.92 6.06 36.63; 0.69 2.02 36.53; 0.15 -0.01 36.35; 0.15 4.06 36.35; 5.26 6.06 36.17; 3.05 2.02 36.11; 1.83 4.48 35.18; 1.83 7.65 35.18; 4.67 3.63 34.65; 4.67 0.42 34.65; 0.21 6.06 33.71; 2.43 2.02 33.66; 2.99 0.00 33.48; 2.99 4.05 33.48; 3.54 6.06 33.28; 5.76 2.02 33.22; 1.31 4.46 32.29; 1.31 7.67 32.29; 4.15 3.62 31.77; 4.15 0.42 31.77; 2.93 6.06 30.83; 0.70 2.02 30.76; 0.15 0.00 30.59; 0.15 4.04 30.59; 5.27 6.06 30.41; 3.04 2.02 30.34; 1.82 4.46 29.41; 1.82 7.67 29.41; 4.66 3.63 28.88; 4.66 0.42 28.88; 0.21 6.06 27.95; 2.43 2.02 27.89; 2.98 0.00 27.70; 2.98 4.05 27.70; 3.54 6.06 27.52; 5.76 2.02 27.46; 1.31 4.46 26.52; 1.31 7.67 26.52; 4.14 3.62 26.00; 4.14 0.43 26.00; 2.93 6.06 25.05; 0.70 2.02 24.99; 0.14 0.00 24.83; 0.14 4.05 24.83; 5.27 6.06 24.66; 3.04 2.02 24.57; 1.80 4.45 23.63; 1.80 7.68 23.63; 4.65 3.63 23.13; 4.65 0.41 23.13; 0.21 6.06 22.18; 2.47 2.02 22.08; 2.99 8.06 21.94; 2.99 4.07 21.94; 3.55 6.06 21.84; 5.77 2.02 21.75; 1.33 4.51 20.71; 1.33 7.62 20.71; 4.14 3.75 20.22; 4.14 0.30 20.22; 2.90 6.06 19.32; 0.62 2.02 19.44; 5.81 0.02 19.02; 5.81 4.03 19.02; 5.35 6.06 18.70; 2.92 2.02 19.00; 1.88 4.22 17.70; 1.88 7.91 17.70; 4.92 2.02 6.00; 3.50 3.37 7.97; 4.92 2.02 10.05; 3.51 3.36 12.11; 4.91 2.02 14.22; 3.52 3.56 16.24; 4.92 7.41 6.00; 3.50 0.68 7.97; 4.92 7.42 10.05; 3.51 0.69 12.11; 4.91 7.39 14.18; 3.52 0.49 16.24; 4.92 4.72 6.00; 3.50 6.06 7.97; 4.92 4.71 10.05; 3.51 6.06 12.06; 4.91 4.74 14.18; 4.92 6.06 16.74; 2.08 2.02 6.00; 0.66 3.37 7.97; 2.08 2.02 10.05; 0.67 3.37 12.12; 2.11 2.02 14.20; 0.71 3.48 16.14; 2.08 7.41 6.00; 0.66 0.68 7.97; 2.08 7.42 10.05; 0.67 0.68 12.12; 2.09 7.42 14.09; 0.71 0.57 16.14; 2.08 4.72 6.00; 0.66 6.06 7.97; 2.08 4.71 10.05; 0.64 6.06 12.05; 2.09 4.71 14.09; 2.17 6.06 16.40"}, "notes_on_the_results": {"warnings": ["The electrode's bonds have changed by 0.18 Å rms since it was joined, so it may no longer have the named structure."]}, "run_times": ["structure search with the learned potential PET-MAD and D3 (126 atoms): 204 s on 16 vCPUs (AMD EPYC).", "r²SCAN+rVV10 relaxation of the stack in our DFT code (126 atoms): 771 s on 16 vCPUs (AMD EPYC).", "r²SCAN+rVV10 gating of the stack with frozen ions in our DFT code, 2 runs (126 atoms): 602 to 645 s each on 16 vCPUs (AMD EPYC).", "r²SCAN+rVV10 dielectric response of the bulk crystal in our DFT code (20 atoms): 153 s on 16 vCPUs (AMD EPYC)."]}